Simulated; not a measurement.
{"formula": "Ba2Ca2BiSbN", "space_group": "I4mm", "property": "orbital make-up of the electronic states", "method": {"name": "r²SCAN+rVV10, with Löwdin's projections of the states", "program": "our DFT code", "known_error": "In our tests on 61 crystals, our DFT code and VASP agreed within 0.05 eV on a centre and 1 point on a share nine times in ten, but another choice of orbitals often changes a share by 10 to 60% of itself, and typically moves a centre by 0.1 eV, or by 0.3 for an early metal's d and 0.7 for a metal's p."}, "notes": ["Our DFT code projects the states on free atoms' orbitals, made orthogonal by Löwdin's method, and our own script averages over energy, so counts and shares are approximate.", "A shell's centre is the mean energy of the middle 80% of its filled states, over all its element's atoms, and its marks are the means around their 10% and 90% points. Its count includes its share of the bonds, so a formally empty shell has one too.", "What a shell has below the lowest energy that is counted, as in the 2s bands of N, O and F, is left out, so its count can be short.", "Energies are from the Fermi level, and states are counted down to −12 eV, or −17 for Ba 5p, Bi 6s and Sb 5s. A shell may have gaps between its marks, so its centre is a mean and needn't be a level. Weight in a distant band can pull a mark far out, and the centre too.", "Densities of states are of both spins, and are converged to about 5%, except beside narrow peaks and in dips. Those at the Fermi level are averaged over about 0.1 eV, so beside a steep edge they take in its tail.", "The rest of the states lies in shells that aren't named, such as most elements' outer s, or in no orbital, as between the atoms. Most metals' empty p shells aren't projected on, so their neighbours' counts and shares take in part of that weight.", "The empty d shells of Ba and Ca are projected on for the shares, and not for the counts.", "The d shells of Ba and Ca are wide enough to take in part of the neighbours' states, so their weight at the Fermi level can be too high.", "These states are calculated without spin–orbit coupling, which would split Ba 5p, Bi 6p and Sb 5p."], "structure": {"cell": {"a": 4.974, "c": 17.603}, "sites": [["Ba", "2a", 0, 0, 0], ["Ba", "2a", 0, 0, 0.3228], ["Ca", "4b", 0, 0.5, 0.1591], ["Bi", "2a", 0, 0, 0.7891], ["Sb", "2a", 0, 0, 0.5337], ["N", "2a", 0, 0, 0.1609]], "relaxed_in": "r²SCAN+rVV10", "starting_structure": "a calculated one from the Open Quantum Materials Database"}, "values": {"filled_shells": {"Ba 5p": {"electrons_per_atom": 6.0, "centre_eV": -12.81, "lower_mark_eV": -13.1, "upper_mark_eV": -12.1}, "Bi 6s": {"electrons_per_atom": 1.8, "centre_eV": -9.46, "lower_mark_eV": -10.0, "upper_mark_eV": -9.3}, "Bi 6p": {"electrons_per_atom": 4.7, "centre_eV": -0.83, "lower_mark_eV": -1.9, "upper_mark_eV": -0.2}, "Sb 5s": {"electrons_per_atom": 1.8, "centre_eV": -7.78, "lower_mark_eV": -7.9, "upper_mark_eV": -7.6}, "Sb 5p": {"electrons_per_atom": 4.7, "centre_eV": -0.85, "lower_mark_eV": -1.9, "upper_mark_eV": -0.2}, "N 2p": {"electrons_per_atom": 4.7, "centre_eV": -0.84, "lower_mark_eV": -1.9, "upper_mark_eV": -0.3}}, "states_at_the_fermi_level_per_eV_per_atom": 0.49, "mean_states_per_eV_per_atom_in_ranges_from_the_fermi_level": {"−1.5 to 0 eV": 1.27, "−0.3 to 0 eV": 1.0, "0 to 0.3 eV": 0.31, "0 to 1.5 eV": 0.098}, "shares_at_the_fermi_level_percent": {"Bi 6p": 29, "N 2p": 24, "Sb 5p": 23, "Ba 5d": 13, "Ca 3d": 8, "the rest": 4}, "states_at_the_fermi_level_per_eV_per_atom_of_its_element": {"Ba 5d": 0.22, "Ca 3d": 0.13, "Bi 6s": 0.005, "Bi 6p": 0.97, "Sb 5s": 0.005, "Sb 5p": 0.79, "N 2p": 0.8}}, "ground_state": {"method": "r²SCAN+rVV10", "program": "our DFT code", "energy_above_hull_meV_per_atom": 64, "magnetic_order": "none"}, "notes_on_the_results": {"notes": ["Within 1.5 eV of the Fermi level the density of states, per eV and atom and averaged over about 0.1 eV, is highest (2.69) at −0.60 eV. It stays above half of that from −0.88 to −0.38 eV. Unaveraged, it is under 0.002, as in a gap or a very light band, from about +0.68 to +1.28 eV."]}, "run_times": {"this_property": ["Our DFT code, r²SCAN+rVV10 single point with density of states, 2 runs (7 atoms, 8×8×8 k-mesh, 14×14×14 k-mesh for the density of states): 46 to 53 s each on 16 vCPUs (AMD EPYC).", "Of these, the runs added for the analysis of the shells (methods run: r²SCAN+rVV10) used 14 vCPU-minutes.", "Of these, the runs added for the analysis of the Fermi level (methods run: r²SCAN+rVV10) used 12 vCPU-minutes.", "A calculation may also rest on runs that weren't added for it."]}}